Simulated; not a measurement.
{"formula": "K3USi2O8", "space_group": "P-3m1", "property": "relaxed structure and formation energy", "method": {"name": "r²SCAN+U (U = 1 eV on uranium)", "program": "dft", "known_error": "On oxides and halides of Ce and uranium in our tests, it missed measured formation enthalpies by 0.04 eV per atom on average."}, "notes": ["A learned potential took the relaxation's first steps, and DFT finished it. No distortion of lower symmetry was looked for, except any that an order of spins or orbitals brings, so the crystal may be unstable against one.", "The values with spin–orbit coupling rest on a further run, with no atom moved and the spins started along c. All the others leave it out.", "The hull is built from a list of measured and predicted phases of these elements, in the same method. Most of those were relaxed by a learned potential and then loosely by DFT, which in a few left the potential's cell as it was.", "The energies of the metals with a U, and of O₂, F₂ and Cl₂, each have a shift that is fitted to measured formation enthalpies.", "A label such as K1 counts that element's sites, in the structure's order.", "The formation energy is relative to bcc K, uranium's fitted energy, diamond Si and O₂'s fitted energy.", "Our list of phases has no other structure of this formula, so none was compared.", "The moments on uranium are the spins alone, without the orbital moment, which opposes the spin and is usually as large or larger. The real moments on uranium, and their order, may be quite different, or they may vanish.", "Uranium has no stable isotope, so this crystal is radioactive.", "The formation energy isn't corrected for spin–orbit coupling.", "In our tests on UO₂, CeO₂ and CeF₃, the gap in r²SCAN+U was about 1 to 3 eV too narrow (against the measured gaps in Chen and Kaltsoyannis, J. Phys. Chem. C 126, 11426, 2022; Lukens et al., Chemical Science, 2023; and Itoh et al., Journal of Luminescence, 2009).", "With spin–orbit coupling a gap in r²SCAN+U is usually too narrow, so it needn't be nearer the real one than the gap without.", "r²SCAN+U can choose the wrong magnetic order, or give one to a crystal that really has none."], "caution": "Some of these results are doubtful; see the notes after them.", "structure": {"cell": {"a": 5.652, "c": 8.05}, "sites": [["K", "1a", 0, 0, 0], ["K", "2d", "1/3", "2/3", 0.2384], ["U", "1b", 0, 0, 0.5], ["Si", "2d", "1/3", "2/3", 0.7348], ["O", "2d", "1/3", "2/3", 0.9297], ["O", "6i", 0.1768, 0.8232, 0.6574]], "relaxed_in": "r²SCAN+U (U = 1 eV on uranium)", "before_relaxation": {"source": "a calculated one from the Alexandria database", "space_group": "P-3m1", "cell": {"a": 5.705, "c": 8.202}, "sites": [["K", "1a", 0, 0, 0], ["K", "2d", "1/3", "2/3", 0.2314], ["U", "1b", 0, 0, 0.5], ["Si", "2d", "1/3", "2/3", 0.7305], ["O", "2d", "1/3", "2/3", 0.9241], ["O", "6i", 0.1765, 0.8235, 0.6545]]}}, "values": {"formation_energy_eV_per_atom": -2.9, "energy_above_hull_meV_per_atom": 48, "band_gap_eV": 2.79, "gap_is_direct": true, "least_direct_gap_eV": 2.79, "density_g_per_cm3": 4.02, "volume_Å3_per_atom": 15.91, "magnetic_order": "ferromagnetic", "kind_of_order_is_decided_in_this_method": false, "net_moment_μB_per_formula_unit": 1.0, "band_gap_with_spin_orbit_eV": 2.48, "dimensions_of_bonding": 3, "is_polar": false, "nearest_neighbours_Å": {"Si–O": 1.57, "U–O": 2.15, "K–O": 2.49}, "neighbours": {"K1": "12 O (6 at 3.26 and 6 at 3.31 Å)", "K2": "7 O (1 at 2.49 and 6 at 2.95 Å) [3 more O at 3.53 Å]", "U": "6 O at 2.15 Å [UO₆ octahedron]", "Si": "4 O (1 at 1.57 and 3 at 1.65 Å) [SiO₄ tetrahedron]", "O1": "1 Si at 1.57 Å and 4 K (1 at 2.49 and 3 at 3.31 Å)", "O2": "1 Si at 1.65 Å, 1 U at 2.15 Å and 3 K (2 at 2.95 and 1 at 3.26 Å)"}, "shortest_distances_of_other_pairs_Å": {"K–Si": 3.27, "U–Si": 3.77, "K–K": 3.79, "K–U": 3.88}, "lowest_mixture_of_other_formulas": [{"formula": "K2Si2O5", "space_group": "P2_1/c", "share_of_atoms": 0.643, "formation_energy_eV_per_atom": -2.821, "structure_is_by_analogy": true}, {"formula": "KUO3", "space_group": "Pm-3m", "share_of_atoms": 0.357, "formation_energy_eV_per_atom": -3.177, "structure_is_from": "the Materials Project"}], "energy_above_that_mixture_meV_per_atom": 48}, "notes_on_the_results": {"notes": ["Another state ties with parallel spins, which are shown by convention.", "The lowest orders that were compared lie within 1 meV per magnetic atom of each other, so in this method the crystal would order only below about 10 K, if at all, unless other pairs of spins couple more strongly.", "Through its 6 O, U shares corners with 6 Si. Through its 4 O, Si shares corners with 3 U. That count leaves out K.", "The K₂Si₂O₅ in the mixture lies 4 meV per atom below a measured form, which is in space group Cc (COD 2003026).", "The magnetic order is undecided, since the lowest states are too close to rank with confidence.", "The gap depends on the order: in r²SCAN+U and on the same k-points, another state, with opposed spins and no net moment, has a gap that is 0.06 eV wider.", "Occupations of the f shells' natural orbitals, out of 1 for each spin, with U = 1 eV on uranium: U, majority 1.00, 0.22, 0.19 × 2, 0.09 × 2, 0.08 and minority 0.17, 0.15 × 2, 0.09 × 2, 0.08, 0.00. These 5f orbitals are found without spin–orbit coupling, which would mix them, so the real states are combinations of them.", "The electrons with a U may settle in several states, and this is the lowest that a search found in this cell.", "The band gap is direct, at L. Both edges of the gap belong to the majority spin. The valence bands are as high at K, to within 0.01 eV."]}, "run_times": {"relaxation_and_ground_state": ["The learned potential PET-OMat, first guess at the structure, which DFT may not use (14 atoms): 9 s on 4 vCPUs (Intel Xeon).", "r²SCAN+U single point, 8 runs: from 11 s (14 atoms, 36 k-points, light settings) to 49 s (28 atoms, 18 k-points, spin-polarised, light settings) on 4 vCPUs (Intel Xeon), summing to 3.6 min.", "r²SCAN+U single point, 4 runs (spin-polarised): from 5 s (28 atoms, 24 k-points, light settings) to 82 s (28 atoms, 144 k-points) on 16 vCPUs, summing to 2.0 min.", "r²SCAN+U search for the lowest filling of the orbitals, 2 runs (14 atoms, 18 k-points, spin-polarised, light settings): 11 to 64 s each on 4 vCPUs (Intel Xeon).", "r²SCAN+U relaxation (14 atoms, 48 k-points, spin-polarised, 7 steps): 17 s on 16 vCPUs (AMD EPYC).", "r²SCAN+U single point with band energies, 2 runs (14 atoms, 288 k-points, spin-polarised): 21 s (bands at 18 k-points) and 29 s (bands at 39 k-points) on 16 vCPUs (Intel Xeon).", "r²SCAN+U single point with band energies (14 atoms, 36 k-points, bands at 12 k-points, spin-polarised): 29 s on 4 vCPUs (Intel Xeon).", "r²SCAN+U+SOC single point with band energies, 2 runs (14 atoms, 36 k-points): 37 s (bands at 12 k-points) and 3.2 min (with a search for the band edges over many further k-points) on 16 vCPUs (Intel Xeon).", "Together these used 2.2 vCPU-hours."]}}